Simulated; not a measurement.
{"formula": "Pa2SeCl8", "space_group": "C2/m", "property": "relaxed structure and formation energy", "method": {"name": "r²SCAN+rVV10", "program": "dft", "known_error": "On compounds of Pa to Cm in our tests, with or without rVV10, it missed over 50 measured formation enthalpies by 0.07 to 0.08 eV per atom and 147 volumes by 2.2% on average. Its competing phases and elements may have used any of our builds. Put on one zero, their energies agreed within 0.13 meV per atom in nine of ten, but about one magnetic run in fifty ended in another state."}, "notes": ["The values with spin–orbit coupling rest on a further run, with no atom moved. All the others leave it out. With Pa to Cm we haven't tested the coupling's effect on the formation energy against measurement, and it can differ much between functionals and between programs.", "The hull is built from a list of measured and predicted phases of these elements, in the same method. Most of those were relaxed by a learned potential and then loosely by DFT, which in a few left the potential's cell as it was.", "In our tests the cohesive energies of Th to Cm missed by up to 1 eV per atom.", "A label such as Cl1 counts that element's sites, in the structure's order.", "Our list of phases has no other structure of this formula, so none was compared.", "Few compounds of Pa have been made, so a missing competing phase is likelier than usual.", "Protactinium has no stable isotope, so this crystal is radioactive.", "Where empty 5f levels set the gap, that in r²SCAN+rVV10 can be far narrower than a hybrid functional's, and we haven't tested it against measurement.", "With spin–orbit coupling a gap in r²SCAN+rVV10 is usually too narrow, so it needn't be nearer the real one than the gap without."], "caution": "Some of these results are doubtful; see the notes after them.", "values": {"formation_energy_eV_per_atom": -2.0, "energy_above_hull_meV_per_atom": 88, "cohesive_energy_eV_per_atom": 4.45, "band_gap_eV": 1.79, "gap_is_direct": false, "least_direct_gap_eV": 1.83, "density_g_per_cm3": 3.68, "volume_Å3_per_atom": 33.81, "magnetic_order": "none", "formation_energy_with_spin_orbit_eV_per_atom": -2.012, "band_gap_with_spin_orbit_eV": 1.52, "least_direct_gap_with_spin_orbit_eV": 1.57, "dimensions_of_bonding": 1, "is_polar": false, "nearest_neighbours_Å": {"Pa–Cl": 2.48, "Pa–Se": 2.69}, "neighbours": {"Pa": "5 Cl (1 at 2.48, 2 at 2.49 and 2 at 2.73 Å) and 1 Se at 2.69 Å [PaCl₅Se octahedron, uneven bonds, angles 78 to 100°]", "Se": "2 Pa at 2.69 Å (180° apart)", "Cl1": "2 Pa at 2.73 Å (102° apart)", "Cl2": "1 Pa at 2.48 Å", "Cl3": "1 Pa at 2.49 Å"}, "lowest_mixture_of_other_formulas": [{"formula": "PaCl4", "space_group": "I4_1/a", "share_of_atoms": 0.909, "formation_energy_eV_per_atom": -2.297, "structure_is_by_analogy": true}, {"formula": "Se", "share_of_atoms": 0.091}], "energy_above_that_mixture_meV_per_atom": 88}, "structure": {"cell": {"a": 7.519, "b": 11.302, "c": 8.804, "beta": 96.13}, "sites": [["Pa", "4i", 0.1298, 0, 0.7264], ["Se", "2a", 0, 0, 0], ["Cl", "4i", 0.204, 0, 0.4298], ["Cl", "4i", 0.4557, 0, 0.8088], ["Cl", "8j", 0.1242, 0.2202, 0.7089]], "relaxed_in": "r²SCAN+rVV10", "before_relaxation": {"source": "a calculated one from the Alexandria database", "space_group": "C2/m", "cell": {"a": 8.657, "b": 12.152, "c": 8.79, "beta": 92.18}, "sites": [["Pa", "4i", 0.1183, 0, 0.7196], ["Se", "2a", 0, 0, 0], ["Cl", "4i", 0.1755, 0, 0.4152], ["Cl", "4i", 0.399, 0, 0.7949], ["Cl", "8j", 0.1103, 0.2056, 0.7102]]}}, "notes_on_the_results": {"notes": ["DFT reaches this structure both by itself and after a learned potential has taken the relaxation's first steps. No distortion of lower symmetry was looked for, except any that an order of spins or orbitals brings, so the crystal may be unstable against one.", "The crystal's relaxation moved far from the starting structure.", "Through its 1 Se and 5 Cl, Pa shares an edge with 1 Pa, and a corner with 1 Pa (Pa–Se–Pa 180°).", "The strongest bonds, judged by their lengths, form chains, and the shortest contact between those is Cl–Cl at 3.36 Å.", "The formation energy is relative to tetragonal Pa, trigonal Se and Cl₂ molecules.", "The PaCl₄ in the mixture lies 2 meV per atom below a measured form, which is in space group I4_1/amd (COD 4031206).", "No moments survive from a start with parallel spins.", "The band gap is indirect, from the zone-boundary point k = (0, 1, 0.5) to the zone-boundary point k = (0.5, 0.5, 0). The least direct gap lies at the zone-boundary point k = (0, 1, 0.5). Here k is in the reciprocal axes of the conventional cell."]}, "run_times": {"relaxation_and_ground_state": ["The learned potential PET-MAD, first guess at the structure, which DFT may not use (11 atoms): 19 s on 4 vCPUs (Intel Xeon).", "r²SCAN+rVV10 single point, 3 runs (11 atoms): from 16 s (18 k-points) to 37 s (3×3×3 k-mesh, spin-polarised) on 4 vCPUs (Intel Xeon), summing to 89 s.", "r²SCAN+rVV10 relaxation, 3 runs (11 atoms): from 8 s (120 k-points, 2 steps) to 11 s (30 k-points, 8 steps) on 16 vCPUs (Intel Xeon), summing to 28 s.", "r²SCAN+rVV10 relaxation (11 atoms, 18 k-points, 2 steps): 13 s on 4 vCPUs (Intel Xeon).", "r²SCAN+rVV10 single point with band energies, 2 runs (11 atoms, 24 k-points): 11 s (bands at 38 k-points) and 21 s (bands at 77 k-points) on 16 vCPUs (Intel Xeon).", "r²SCAN+rVV10+SOC single point with band energies, 2 runs (11 atoms, 18 k-points): 13 s (with a search for the band edges over many further k-points) and 14 s (bands at 11 k-points) on 16 vCPUs (Intel Xeon).", "Together these used 31 vCPU-minutes."]}}